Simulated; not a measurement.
{"formula": "Sr2Ca2BiSbO", "space_group": "I4mm", "property": "quasiparticle band gap", "method": {"name": "G₀W₀ from r²SCAN, without phonons or spin–orbit coupling, but for the values that name the coupling", "program": "dft", "known_error": "In our tests on nine simple compounds of Tl, Pb or Bi, G₀W₀ from r²SCAN was 0.3 eV too wide on average with spin–orbit coupling."}, "notes": ["For the gap with spin–orbit coupling, each band edge is moved as the coupling moves it in r²SCAN.", "The DFT code gives the quasiparticle levels, and our own scripts extrapolate them in plane waves and k-points and interpolate them onto a denser mesh of k-points.", "Coordinates of k are in the reciprocal axes of the conventional cell."], "values": {"band_gap_eV": 1.85, "gap_type": "indirect", "valence_top_at": "Γ", "conduction_bottom_at": "zone-boundary point k = (0, 0, 1)", "least_direct_gap_eV": 1.97, "least_direct_gap_at": "zone-boundary point k = (0, 0, 1)", "numerical_error_eV": 0.06, "quasiparticle_weight_at_valence_top": 0.78, "quasiparticle_weight_at_conduction_bottom": 0.78, "gap_between_the_same_states_in_r²SCAN_eV": 1.14, "gap_between_the_same_states_with_bare_exchange_eV": 6.0, "band_gap_with_spin_orbit_eV": 1.43, "least_direct_gap_with_spin_orbit_eV": 1.55}, "structure": {"cell": {"a": 4.792, "c": 16.982}, "sites": [["Sr", "2a", 0, 0, 0], ["Sr", "2a", 0, 0, 0.3298], ["Ca", "4b", 0, 0.5, 0.1621], ["Bi", "2a", 0, 0, 0.798], ["Sb", "2a", 0, 0, 0.5299], ["O", "2a", 0, 0, 0.1606]], "relaxed_in": "r²SCAN+rVV10", "starting_structure": "a calculated one from the Open Quantum Materials Database"}, "ground_state": {"method": "r²SCAN+rVV10", "program": "dft", "energy_above_hull_meV_per_atom": 1, "band_gap_eV": 1.12, "band_gap_with_spin_orbit_eV": 0.7, "magnetic_order": "none"}, "notes_on_the_results": {"notes": ["G₀W₀ starts from r²SCAN without rVV10, whose gap on this structure is 1.14 eV.", "On 72 k-points, with the screening and the empty bands cut off at 100 eV, G₀W₀'s gap is an unconverged 1.70 eV. Extrapolating the mesh, from 32 and 72 points, changes that by +0.01 eV. Extrapolating the basis, by runs with harder PAW files and cutoffs of up to 260 eV on a coarser mesh, and by a remainder that is fitted to higher cutoffs in small cells, changes it by +0.14 eV. The numerical error is about ±0.06 eV, mostly from the basis."]}, "run_times": {"this_property": ["G₀W₀@r²SCAN quasiparticle energies with their ground state, 4 runs (7 atoms): from 8 s (2×2×2 k-mesh, 481 bands, 100 eV screening cutoff) to 26 s (2×2×2 k-mesh, 983 bands, 165 eV screening cutoff) on 4 vCPUs (AMD EPYC), summing to 72 s.", "G₀W₀@r²SCAN quasiparticle energies with their ground state, 2 runs (7 atoms): 25 s (2×2×2 k-mesh, 1,901 bands, 260 eV screening cutoff) and 36 s (72 k-points, 481 bands, 100 eV screening cutoff) on 16 vCPUs.", "r²SCAN+rVV10 single point with band energies (7 atoms, 75 k-points, bands at 14 k-points): 6 s on 4 vCPUs (AMD EPYC).", "r²SCAN single point, 2 runs (7 atoms): 8 s (75 k-points) and 14 s (243 k-points) on 4 vCPUs (AMD EPYC).", "r²SCAN single point with band energies, 2 runs (7 atoms, 75 k-points): 10 s (bands at 6 k-points) and 20 s (bands at 39 k-points) on 4 vCPUs (AMD EPYC).", "r²SCAN+SOC single point with band energies (7 atoms, 75 k-points, with a search for the band edges over many further k-points): 10 s on 16 vCPUs (Intel Xeon).", "Together these used 28 vCPU-minutes."]}}